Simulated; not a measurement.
{"formula": "C14H18Br4GeN2", "space_group": "C2/m", "property": "band gap", "method": {"name": "HSE06, without phonons or spin–orbit coupling, but for the values that name the coupling", "program": "dft", "known_error": ""}, "notes": ["Coordinates of k are in the reciprocal axes of the conventional cell."], "structure": {"cell": {"a": 16.232, "b": 7.216, "c": 8.077, "beta": 113.18}, "sites": [["N", "4i", 0.1296, 0, 0.9988], ["H", "4i", 0.0792, 0, 0.7211], ["H", "4i", 0.1656, 0, 0.5466], ["H", "4i", 0.1885, 0, 0.276], ["H", "4i", 0.344, 0, 0.4501], ["H", "4i", 0.3658, 0, 0.9975], ["H", "8j", 0.0915, 0.3787, 0.6475], ["H", "8j", 0.2311, 0.3784, 0.3559], ["Ge", "2a", 0, 0, 0], ["C", "4i", 0.1399, 0, 0.8425], ["C", "4i", 0.2014, 0, 0.1544], ["C", "4i", 0.224, 0, 0.8353], ["C", "4i", 0.2315, 0, 0.6568], ["C", "4i", 0.2883, 0, 0.1612], ["C", "4i", 0.2989, 0, 0.9979], ["C", "4i", 0.3661, 0, 0.3391], ["Br", "8j", 0.0454, 0.2426, 0.2315]], "relaxed_in": "r²SCAN+rVV10", "starting_structure": "a measured one from the Crystallography Open Database"}, "values": {"band_gap_eV": 2.94, "gap_type": "direct", "valence_top_at": "zone-boundary point k = (1, 0, 0)", "conduction_bottom_at": "zone-boundary point k = (1, 0, 0)", "least_direct_gap_eV": 2.94, "band_gap_with_spin_orbit_eV": 2.93}, "ground_state": {"method": "r²SCAN+rVV10", "program": "dft", "energy_above_hull_meV_per_atom": 139, "band_gap_eV": 2.14, "magnetic_order": "none"}, "notes_on_the_results": {"notes": ["The gap with spin–orbit coupling is HSE06's, less the 0.01 eV that the coupling takes from the gap in r²SCAN on this structure."]}, "run_times": {"this_property": ["HSE06 single point with band energies (39 atoms, 30 k-points, bands at 2 k-points): 24 s on 16 vCPUs (AMD EPYC).", "r²SCAN single point (39 atoms, 30 k-points): 13 s on 4 vCPUs (Intel Xeon).", "r²SCAN single point (39 atoms, 96 k-points): 9 s on 16 vCPUs (AMD EPYC).", "r²SCAN single point with band energies, 2 runs (39 atoms, 30 k-points): 4 s (bands at 5 k-points) and 10 s (bands at 64 k-points) on 16 vCPUs (AMD EPYC).", "r²SCAN+SOC single point with band energies (39 atoms, 30 k-points, with a search for the band edges over many further k-points): 53 s on 16 vCPUs (Intel Xeon).", "Together these used 28 vCPU-minutes.", "Of these, the runs added for a study of the band edges with spin–orbit coupling (methods run: r²SCAN, r²SCAN+SOC) used 21 vCPU-minutes.", "A calculation may also rest on runs that weren't added for it."]}}